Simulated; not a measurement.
{"formula": "SrBi5O9", "space_group": "P1", "property": "dielectric response", "method": {"name": "r²SCAN+rVV10 finite displacements for the vibrations and the Born charges, by forces and Berry phases, and HSE06 perturbation theory for the electronic permittivity, at 0 K, in its magnetic order", "program": "dft", "known_error": "In our tests of this method on magnetic insulators in which HSE06 gave a value, most of them with a U, the electronic permittivity was typically 5% from the measured one (12 crystals, whose mean errors reached 10%), and the static one typically 7% (15, many measured at room temperature, whose mean errors reached 21%), but no tested crystal was made of layers or chains."}, "notes": ["Perturbation theory here doesn't take r²SCAN with spin, so the electronic permittivity is HSE06's, on the same structure.", "r²SCAN can greatly overstate the polar distortion of a salt of Pb or Bi, and the frequencies and the static permittivity may then be well off.", "The indices and the reflectance, at normal incidence, hold well below the gap and above the vibrations, and the polarisability is by Clausius and Mossotti's relation. A single permittivity is a mean over directions, and the single index and the reflectance follow from the mean electronic permittivity. The principal indices are listed lowest first, and the birefringence is their spread.", "Tensors have x along a and y in the plane of a and b, and a Born tensor is that of the atom at its site's listed position, with a row for each direction of the field. An element's sites are numbered in the structure's order.", "The listed frequencies are harmonic, at Γ and transverse, with each degenerate set given once. Stability away from Γ wasn't calculated.", "The values leave out spin–orbit coupling.", "The remaining notes are on the crystal's structure and ground state.", "Where the moments lie on non-metals, the gap in r²SCAN+rVV10 can be far narrower than a hybrid functional's.", "r²SCAN+rVV10 can choose the wrong magnetic order, or give one to a crystal that really has none."], "caution": "Some of these results are doubtful; see the notes after them.", "values": {"static_permittivity": null, "electronic_permittivity": 5.68, "ionic_permittivity": null, "refractive_index": 2.38, "principal_refractive_indices": [2.198, 2.367, 2.572], "birefringence": 0.374, "reflectance_below_the_gap": 0.167, "electronic_polarisability_Å3_per_formula_unit": 37.0, "static_permittivity_tensor": null, "electronic_permittivity_tensor": [[5.61, 0.09, -0.02], [0.09, 6.57, -0.26], [-0.02, -0.26, 4.87]], "born_charges_e": [{"site": "Sr", "mean": 2.54, "tensor": [[2.34, 0.08, 0.01], [-0.01, 2.7, -0.18], [-0.01, 0.19, 2.59]]}, {"site": "Bi1", "mean": 3.67, "tensor": [[3.67, -0.06, -0.27], [0.19, 3.66, 0.34], [-0.14, 0.36, 3.69]]}, {"site": "Bi2", "mean": 4.41, "tensor": [[5.27, -0.07, 0.04], [-0.14, 4.79, 0.89], [0.1, 0.35, 3.18]]}, {"site": "Bi3", "mean": 4.63, "tensor": [[4.83, -0.21, -0.26], [-0.05, 4.15, -0.45], [-0.41, -0.79, 4.9]]}, {"site": "Bi4", "mean": 3.55, "tensor": [[3.49, 0.18, 0.18], [-0.11, 3.67, -0.65], [0.13, -0.22, 3.5]]}, {"site": "Bi5", "mean": 3.93, "tensor": [[4.36, -0.03, 0.1], [0, 3.65, 0.12], [-0.01, -0.12, 3.76]]}, {"site": "O1", "mean": -2.45, "tensor": [[-2.21, 0.36, 0.65], [0.31, -1.55, -0.48], [0.66, -0.53, -3.59]]}, {"site": "O2", "mean": -2.61, "tensor": [[-3.12, 0.54, 0.03], [0.6, -3.2, 0.23], [-0.05, -0.05, -1.51]]}, {"site": "O3", "mean": -2.83, "tensor": [[-3.99, 0.12, 0.16], [0.03, -2.39, 0.03], [0.01, -0.13, -2.12]]}, {"site": "O4", "mean": -2.38, "tensor": [[-1.28, -0.03, 0.04], [0.05, -2.53, 0.56], [0.06, 0.81, -3.34]]}, {"site": "O5", "mean": -2.33, "tensor": [[-1.44, 0.07, -0.35], [-0.02, -2.2, 0.78], [-0.02, 0.69, -3.36]]}, {"site": "O6", "mean": -2.69, "tensor": [[-3.12, -0.59, -0.05], [-0.68, -3.22, -0.21], [0.01, -0.07, -1.73]]}, {"site": "O7", "mean": -2.71, "tensor": [[-3.58, -0.25, -0.12], [-0.25, -2.93, -0.45], [-0.07, 0.01, -1.62]]}, {"site": "O8", "mean": -2.14, "tensor": [[-2.07, 0.15, 0.12], [0.31, -3.01, -0.07], [0.01, -0.09, -1.34]]}, {"site": "O9", "mean": -2.59, "tensor": [[-3.15, -0.25, -0.28], [-0.22, -1.6, -0.46], [-0.27, -0.42, -3.02]]}], "infrared_active_frequencies_cm-1": [37, 50, 52, 56, 63, 68, 76, 86, 92, 99, 107, 123, 132, 135, 138, 147, 158, 174, 175, 195, 215, 229, 233, 254, 273, 280, 289, 296, 318, 326, 338, 363, 377, 383, 417, 446, 481, 513, 529, 549, 589, 655], "permittivity_that_each_adds": null, "other_optical_frequencies_cm-1": [], "highest_polar_longitudinal_frequency_cm-1": 673}, "structure": {"cell": {"a": 4.06, "b": 6.722, "c": 9.657, "alpha": 81.25, "beta": 77.74, "gamma": 89.13}, "sites": [["Sr", "1a", 0, 0, 0], ["Bi", "1a", 0.1295, 0.4011, 0.653], ["Bi", "1a", 0.3332, 0.1252, 0.33], ["Bi", "1a", 0.5155, 0.4981, 0.9953], ["Bi", "1a", 0.6625, 0.9061, 0.6658], ["Bi", "1a", 0.8094, 0.5855, 0.314], ["O", "1a", -0.0066, 0.3629, 0.8713], ["O", "1a", 0.1844, 0.0665, 0.6827], ["O", "1a", 0.3303, 0.4829, 0.2716], ["O", "1a", 0.4497, 0.1697, 0.1063], ["O", "1a", 0.567, 0.8559, 0.8843], ["O", "1a", 0.5863, 0.5739, 0.6597], ["O", "1a", 0.7641, 0.2659, 0.41], ["O", "1a", 0.8367, 0.9106, 0.2909], ["O", "1a", 0.9124, 0.613, 0.09]], "relaxed_in": "r²SCAN+rVV10", "starting_structure": "a calculated one from the Alexandria database"}, "ground_state": {"method": "r²SCAN+rVV10", "program": "dft", "energy_above_hull_meV_per_atom": 95, "magnetic_order": "antiferromagnetic", "kind_of_order_is_decided_in_this_method": false}, "notes_on_the_results": {"notes": ["Light that passes straight through the layers has indices of 2.367 and 2.561, which differ by 0.195.", "The static permittivity is too unsure to count as a result. A polar vibration, at 37 cm⁻¹, is too near zero to tell whether the crystal would distort, since for such a vibration a real frequency under 56 cm⁻¹ can't be told from an imaginary one. As calculated, the static permittivity would be principal values of 18.1, 21.9 and 70.8, with a mean of 36.9. The polar vibrations' mean frequency, weighted by what each adds and taken over inverse squares, is only roughly 53 cm⁻¹.", "The lowest optical vibration's kinetic energy is 87% Bi and 12% O, and the highest one's 95% O.", "Where the gap without exact exchange is narrow or closed, as it is here, HSE06's electronic permittivity can be far off.", "A comparison in PBEsol, without dispersion forces, on the crystal relaxed again, gave no result. One of its runs stopped before its end. That relaxation, and any run in PBEsol with phonons or Berry phases, count in this record's times, but not in its values.", "The remaining notes are on the crystal's structure and ground state.", "Learned potentials relaxed some other structures of this formula and put them higher, and DFT didn't calculate them, so one may still be lower.", "The magnetic order is undecided, since the lowest states are too close to rank with confidence.", "The gap depends on the order: in r²SCAN+rVV10 and on the same k-points, another state, with a net moment of 1.0 μB per formula unit, has a gap that is 0.34 eV narrower.", "The ground state's band edges weren't searched for again with spin–orbit coupling, so its gap with that may be too wide."]}, "run_times": {"this_property": ["r²SCAN+rVV10 finite-difference Γ-point phonons with their ground state (30 atoms, 48 k-points, spin-polarised): 5.4 h on 16 vCPUs (AMD EPYC).", "r²SCAN+rVV10 single point with Berry-phase polarisation, 91 runs (30 atoms, 108 k-points, spin-polarised): 74 s to 2.3 min each on 16 vCPUs (AMD EPYC), summing to 2.6 h.", "HSE06 single point (30 atoms, 20 k-points, spin-polarised): 2.6 min on 16 vCPUs (AMD EPYC).", "HSE06 DFPT permittivity and Born charges with their ground state (30 atoms, 20 k-points, further k-points of its own for the field's response, spin-polarised): 44 min on 32 vCPUs (AMD EPYC).", "PBEsol single point (30 atoms, 24 k-points, spin-polarised): 22 s on 16 vCPUs (AMD EPYC).", "PBEsol relaxation, 3 runs (30 atoms, spin-polarised): from 34 s (48 k-points, 2 steps) to 85 s (48 k-points, 11 steps) on 16 vCPUs (AMD EPYC), summing to 2.9 min.", "PBEsol single point with band energies, 3 runs (30 atoms, 96 k-points, spin-polarised): from 69 s (bands at 45 k-points) to 2.2 min (bands at 177 k-points) on 16 vCPUs (AMD EPYC), summing to 4.9 min.", "PBEsol DFPT Γ-point phonons, permittivity and Born charges with their ground state, unfinished (30 atoms, 96 k-points, spin-polarised): 15 h on 16 vCPUs (AMD EPYC).", "Together these used 393 vCPU-hours."]}}